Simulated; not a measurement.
{"formula": "V3MoFe2", "space_group": "Cmmm", "property": "relaxed structure and formation energy", "method": {"name": "r²SCAN", "program": "dft", "known_error": "On magnetic metals in our tests, it missed measured formation enthalpies by 0.08 eV per atom and volumes by 2% on average. Its competing phases and elements may have used any of our builds. Put on one zero, their energies agreed within 0.13 meV per atom in nine of ten, but about one magnetic run in fifty ended in another state."}, "notes": ["A learned potential took the relaxation's first steps, and DFT finished it. No distortion of lower symmetry was looked for, except any that an order of spins or orbitals brings, so the crystal may be unstable against one.", "The hull is built from a list of measured and predicted phases of these elements, in the same method. Most of those were relaxed by a learned potential and then loosely by DFT, which in a few left the potential's cell as it was.", "In our tests the cohesive energies of 22 transition metals missed by 0.4 eV per atom on average, and a compound carries its elements' errors in proportion.", "The states at the Fermi level are averaged over about 0.1 eV.", "A label such as V1 counts that element's sites, in the structure's order.", "The formation energy is relative to bcc V, bcc Mo and ferromagnetic bcc Fe.", "Our list of phases has no other structure of this formula, so none was compared.", "r²SCAN puts the magnetic metals Cr, Fe and Co too low in energy beside many of their compounds, so one that has been made can seem unstable, most of all where that element is among its competing phases. In our tests, the formation energies of CoSb, Co₂P, Zr₂Co, HfCo₂, FeGe, FeSi and Cr₃Si lay about 0.1 to 0.2 eV per atom above measured ones, but those of Pt's alloys with Cr or Fe (CrPt₃, FePt, FePt₃ and Fe₃Pt) lay about as far below.", "r²SCAN can give a metal moments that are too large, or that the real one lacks, and can choose the wrong order."], "values": {"formation_energy_eV_per_atom": -0.073, "energy_above_hull_meV_per_atom": 46, "cohesive_energy_eV_per_atom": 4.9, "band_gap_eV": 0.0, "states_at_fermi_level_per_eV_per_atom": 0.7, "unenhanced_sommerfeld_coefficient_mJ_per_K2_per_mol_of_atoms": 1.64, "density_g_per_cm3": 7.53, "volume_Å3_per_atom": 13.24, "magnetic_order": "ferrimagnetic", "kind_of_order_is_decided_in_this_method": true, "net_moment_μB_per_formula_unit": 1.39, "dimensions_of_bonding": 3, "is_polar": false, "nearest_neighbours_Å": {"V–Fe": 2.55, "V–Mo": 2.57}, "neighbours": {"V1": "6 Fe (4 at 2.56 and 2 at 2.60 Å), 2 Mo at 2.57 Å and 6 V (1 at 2.90, 4 at 2.98 and 1 at 3.02 Å)", "V2": "5 Fe (1 at 2.55, 2 at 2.57 and 2 at 2.58 Å), 3 Mo (2 at 2.60 and 1 at 2.64 Å) and 6 V (1 at 2.91, 2 at 2.98 and 3 at 3.01 Å)", "Mo": "8 V (2 at 2.57, 4 at 2.60 and 2 at 2.64 Å), 4 Fe at 2.96 Å and 2 Mo at 3.05 Å", "Fe1": "8 V (4 at 2.58 and 4 at 2.60 Å), 2 Fe at 2.96 Å and 4 Mo at 2.96 Å", "Fe2": "8 V (4 at 2.55 and 4 at 2.56 Å) and 6 Fe (2 at 2.96 and 4 at 2.99 Å)", "Fe3": "8 V (2 at 2.56, 4 at 2.57 and 2 at 2.58 Å), 2 Mo at 2.96 Å and 4 Fe at 2.99 Å"}, "lowest_mixture_of_other_formulas": [{"formula": "VFe2", "space_group": "I4/mmm", "share_of_atoms": 0.45, "formation_energy_eV_per_atom": -0.127, "structure_is_by_analogy": true}, {"formula": "V3Mo2", "space_group": "R-3m", "share_of_atoms": 0.417, "formation_energy_eV_per_atom": -0.121, "structure_is_by_analogy": true}, {"formula": "V3Fe", "space_group": "P4/mmm", "share_of_atoms": 0.133, "formation_energy_eV_per_atom": -0.085, "structure_is_by_analogy": true}], "energy_above_that_mixture_meV_per_atom": 46}, "structure": {"cell": {"a": 4.231, "b": 12.687, "c": 5.922}, "sites": [["V", "4k", 0, 0, 0.2552], ["V", "8n", 0, 0.3345, 0.2543], ["Mo", "4i", 0, 0.1635, 0], ["Fe", "2b", 0.5, 0, 0], ["Fe", "2c", 0.5, 0, 0.5], ["Fe", "4j", 0, 0.1665, 0.5]], "relaxed_in": "r²SCAN", "before_relaxation": {"source": "a calculated one from the Alexandria database", "space_group": "Cmmm", "cell": {"a": 4.179, "b": 12.552, "c": 5.867}, "sites": [["V", "4k", 0, 0, 0.2561], ["V", "8n", 0, 0.3349, 0.2563], ["Mo", "4i", 0, 0.1636, 0], ["Fe", "2b", 0.5, 0, 0], ["Fe", "2c", 0.5, 0, 0.5], ["Fe", "4j", 0, 0.166, 0.5]]}}, "run_times": {"relaxation_and_ground_state": ["The learned potential PET-OMat, first guess at the structure, which DFT may not use (12 atoms): 10 s on 4 vCPUs (AMD EPYC).", "r²SCAN single point (12 atoms, 72 k-points, spin-polarised): 45 s on 4 vCPUs (AMD EPYC).", "r²SCAN relaxation, 2 runs (spin-polarised): 20 s (12 atoms, 270 k-points, 6 steps) and 74 s (24 atoms, 150 k-points, 8 steps) on 16 vCPUs (AMD EPYC).", "r²SCAN single point (12 atoms, 270 k-points, light settings): 14 s on 4 vCPUs (AMD EPYC).", "r²SCAN single point, 80 runs (spin-polarised): from 8 s to 47 s (both of those: 12 atoms, 270 k-points, light settings) on 16 vCPUs (AMD EPYC), summing to 31 min.", "r²SCAN single point with band energies (12 atoms, 540 k-points, bands at 244 k-points, spin-polarised): 35 s on 16 vCPUs (AMD EPYC).", "Together these used 8.9 vCPU-hours."]}}